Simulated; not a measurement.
{"formula": "Cs2SeCl6", "space_group": "Fm-3m", "property": "dielectric response", "method": {"name": "r²SCAN perturbation theory for the field, and r²SCAN+rVV10 finite displacements for the vibrations, at 0 K", "program": "dft", "known_error": "In our tests against measurements, in r²SCAN, electronic permittivities of main-group and closed-shell compounds were typically 4% too high (65 crystals), and static ones under 20 were 4% off (85, mostly measured at room temperature)."}, "notes": ["The indices and the reflectance, at normal incidence, hold well below the gap and above the vibrations, and the polarisability is by Clausius and Mossotti's relation.", "Tensors have x along a and y in the plane of a and b, and a Born tensor is that of the atom at its site's listed position, with a row for each direction of the field.", "The listed frequencies are harmonic, at Γ and transverse, with each degenerate set given once. Stability away from Γ wasn't calculated.", "The remaining notes are on the crystal's structure and ground state.", "The gap of a halide in r²SCAN+rVV10 is typically 25 to 35% too narrow, by our tests."], "values": {"static_permittivity": 6.47, "electronic_permittivity": 3.41, "ionic_permittivity": 3.06, "refractive_index": 1.85, "principal_refractive_indices": [1.847, 1.847, 1.847], "birefringence": 0.0, "reflectance_below_the_gap": 0.088, "electronic_polarisability_Å3_per_formula_unit": 28.3, "static_permittivity_tensor": [[6.47, 0, 0], [0, 6.47, 0], [0, 0, 6.47]], "electronic_permittivity_tensor": [[3.41, 0, 0], [0, 3.41, 0], [0, 0, 3.41]], "born_charges_e": [{"site": "Cs", "mean": 1.31}, {"site": "Se", "mean": 4.07}, {"site": "Cl", "mean": -1.12, "tensor": [[-2.27, 0, 0], [0, -0.54, 0], [0, 0, -0.54]]}], "infrared_active_frequencies_cm-1": [75, 156, 258], "permittivity_that_each_adds": [1.65, 0.01, 1.41], "other_optical_frequencies_cm-1": [56, 76, 126, 163, 230, 278], "highest_polar_longitudinal_frequency_cm-1": 309}, "structure": {"cell": {"a": 10.204}, "sites": [["Cs", "8c", 0.25, 0.25, 0.25], ["Se", "4a", 0, 0, 0], ["Cl", "24e", 0.2373, 0, 0]], "relaxed_in": "r²SCAN+rVV10", "starting_structure": "a measured one from the Crystallography Open Database"}, "ground_state": {"method": "r²SCAN+rVV10", "program": "dft", "energy_above_hull_meV_per_atom": 0, "magnetic_order": "none"}, "notes_on_the_results": {"notes": ["Of the 3.06 that the ions add to the mean permittivity, 1.65 comes from the vibration at 75 cm⁻¹ (kinetic energy 50% Cs, 32% Cl and 18% Se) and 1.41 from that at 258 cm⁻¹ (62% Se and 38% Cl). The polar vibrations' mean frequency, weighted by what each adds and taken over inverse squares, is 99 cm⁻¹.", "The lowest optical vibration's kinetic energy is 97% Cs, and the highest one's 100% Cl.", "The structure's symmetry forbids piezoelectricity."]}, "run_times": {"this_property": ["r²SCAN+rVV10 finite-difference Γ-point phonons with their ground state (9 atoms, 4×4×4 k-mesh): 19 s on 16 vCPUs (AMD EPYC).", "r²SCAN DFPT permittivity and Born charges with their ground state (9 atoms, 4×4×4 k-mesh, further k-points of its own for the field's response): 22 s on 4 vCPUs (AMD EPYC).", "Together these used 6.5 vCPU-minutes."]}}